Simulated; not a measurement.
{"formula": "NbMn2", "space_group": "P6_3/mmc", "property": "surface energy and work function", "of": {"face": "(1 0 -1 1)", "terminations": ["Nb, with 2 Mn at 0.55 Å beneath it as cut", "NbMn, with Mn at 0.35 Å beneath it as cut"]}, "method": {"name": "r²SCAN on a slab", "program": "dft", "known_error": "In our r²SCAN tests on four faces of Fe and Ni, work functions were 0.25 to 1.0 eV too low, and Fe's mean surface energy matched measurement; other magnets' are untested."}, "notes": ["The slab was started in the crystal's magnetic order, and no other was tried at the face.", "The surface stress is rough: in our test on one face of a metal, it went from 0.8 to 1.9 N/m with the mesh and the thickness.", "The moments are sizes, for each element's outermost atoms, however deep those lie. Each is within a sphere whose radius is about 0.4 of its atom's shortest bond, so a change in that bond at the face changes the value by that alone.", "The slab's two sides differ, so its energy and stress are their means, and any pair of numbers is in the order of the terminations.", "The slab is bare and stoichiometric. A learned potential (PET-OMat) chose its cut and starting positions, from which r²SCAN relaxed it, with its middle held. A reconstruction may have been missed, and no other thickness was tried.", "The remaining notes are on the crystal's structure and ground state.", "A non-collinear magnetic order, of which none was calculated, may be lower.", "r²SCAN can give a metal moments that are too large, or that the real one lacks, and can choose the wrong order."], "caution": "The crystal's structure or ground state is in some doubt; see the notes after the results.", "structure": {"cell": {"a": 5.028, "c": 8.046}, "sites": [["Nb", "4f", "1/3", "2/3", 0.069], ["Mn", "2a", 0, 0, 0], ["Mn", "6h", 0.8282, 0.6564, 0.25]], "relaxed_in": "r²SCAN", "starting_structure": "a calculated one from the Materials Project", "slab": {"atoms": 72, "thickness_A": 11.5, "surface_cell": {"a": 9.52, "b": 9.99, "gamma": 74.2}}}, "values": {"mean_surface_energy_J_per_m2": 2.41, "work_function_eV": [4.03, 4.14], "mean_tensile_surface_stress_averaged_over_directions_N_per_m": 0.6, "outer_atoms_move_out_from_slab_middle_A": [{"Nb": -0.28}, {"Mn": 0.1, "Nb": -0.22}], "moment_within_spheres_of_topmost_atoms_μB": [{"Mn": 3.57}, {"Mn": 3.89}], "their_moment_within_spheres_in_the_crystal_μB": [{"Mn": 2.97}, {"Mn": 2.98}]}, "ground_state": {"method": "r²SCAN", "program": "dft", "energy_above_hull_meV_per_atom": 0, "magnetic_order": "antiferromagnetic"}, "notes_on_the_results": {"notes": ["The cut breaks 41.5 Nb–Mn (2.87 to 3.00 Å), 15.3 Mn–Mn (2.40 to 2.60 Å) and 6.6 Nb–Nb (2.91 to 3.20 Å) bonds per nm², for the two new faces together.", "Another cut of this face gives 2.39 J/m², as the mean of its two sides.", "Another cut of this face gives 2.43 J/m².", "The remaining notes are on the crystal's structure and ground state.", "In its magnetic order, a distortion strains the crystal by up to 1.3% and shifts atoms by up to 0.08 Å, which is averaged out in the structure that is given."]}, "run_times": {"this_property": ["The learned potential PET-OMat, first guess at the structure, which DFT may not use (24 atoms): 10 s on 4 vCPUs (AMD EPYC).", "The learned potential PET-OMat, screening and relaxations of candidate slabs, 3 runs (at most 96 atoms): from 83 s (1 face) to 4.7 min (7 faces) on 16 vCPUs (AMD EPYC), summing to 7.9 min.", "r²SCAN relaxation in a fixed cell, 6 runs (spin-polarised, cell with vacuum): from 4.1 min (48 atoms, 40 k-points, 6 steps) to 14 min (72 atoms, 16 k-points, 8 steps) on 16 vCPUs (AMD EPYC), summing to 50 min.", "r²SCAN single point, 9 runs (spin-polarised): from 55 s (24 atoms, 693 k-points) to 11 min (72 atoms, 36 k-points, cell with vacuum) on 16 vCPUs (AMD EPYC), summing to 53 min.", "Together these used 30 vCPU-hours.", "These runs were for 6 cuts of its faces together."]}}